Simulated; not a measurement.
{"formula": "TlV2(P2O7)2", "space_group": "P-1", "property": "relaxed structure and formation energy", "method": {"name": "r²SCAN+U (U = 1 eV on V)", "program": "dft", "known_error": "On oxides and halides with a U in our tests, it missed measured formation enthalpies by 0.03 eV per atom and volumes by 1% on average. Its competing phases and elements may have used any of our builds. Put on one zero, their energies agreed within 0.13 meV per atom in nine of ten, but about one magnetic run in fifty ended in another state."}, "notes": ["A learned potential took the relaxation's first steps, and DFT finished it. No distortion of lower symmetry was looked for, except any that an order of spins or orbitals brings, so the crystal may be unstable against one.", "The values with spin–orbit coupling rest on a further run, with no atom moved and the spins started along c. All the others leave it out.", "The hull is built from a list of measured and predicted phases of these elements, in the same method. Most of those were relaxed by a learned potential and then loosely by DFT, which in a few left the potential's cell as it was.", "The energies of the metals with a U, and of O₂, F₂ and Cl₂, each have a shift that is fitted to measured formation enthalpies.", "A label such as V1 counts that element's sites, in the structure's order.", "The formation energy is relative to hcp Tl, V's fitted energy, black P (measured enthalpies usually start from red P or else from white P, which lies higher) and O₂'s fitted energy.", "Our list of phases has no other structure of this formula, so none was compared.", "In our tests on oxides, the gap in r²SCAN with a U missed measured ones by 0.5 eV on average, and was about as often too wide as too narrow.", "r²SCAN+U can choose the wrong magnetic order, or give one to a crystal that really has none."], "caution": "Some of these results are doubtful; see the notes after them.", "structure": {"cell": {"a": 4.803, "b": 7.239, "c": 7.904, "alpha": 91.15, "beta": 92.35, "gamma": 104.89}, "sites": [["Tl", "1a", 0, 0, 0], ["V", "1b", 0, 0, 0.5], ["V", "1e", 0.5, 0.5, 0], ["P", "2i", -0.0183, 0.3853, 0.2489], ["P", "2i", 0.384, 0.7588, 0.3064], ["O", "2i", 0.087, 0.7971, 0.6589], ["O", "2i", 0.1493, 0.3674, 0.0887], ["O", "2i", 0.1979, 0.8992, 0.3148], ["O", "2i", 0.1919, 0.5528, 0.3618], ["O", "2i", 0.2873, 0.5509, 0.8029], ["O", "2i", 0.3572, 0.1929, 0.5726], ["O", "2i", 0.458, 0.7318, 0.1205]], "relaxed_in": "r²SCAN+U (U = 1 eV on V)", "before_relaxation": {"source": "a guess, made by putting other elements into another crystal's structure, and relaxing or resizing it with learned potentials", "space_group": "P-1", "cell": {"a": 4.829, "b": 7.168, "c": 8.063, "alpha": 90.77, "beta": 93.68, "gamma": 103.48}, "sites": [["Tl", "1a", 0, 0, 0], ["V", "1b", 0, 0, 0.5], ["V", "1e", 0.5, 0.5, 0], ["P", "2i", 0.0093, 0.3881, 0.2538], ["P", "2i", 0.3851, 0.7608, 0.305], ["O", "2i", 0.0661, 0.7904, 0.6488], ["O", "2i", 0.1858, 0.356, 0.1082], ["O", "2i", 0.1875, 0.8974, 0.3196], ["O", "2i", 0.2199, 0.5541, 0.3652], ["O", "2i", 0.2479, 0.539, 0.8068], ["O", "2i", 0.3534, 0.1772, 0.5785], ["O", "2i", 0.4444, 0.734, 0.1232]]}}, "values": {"formation_energy_eV_per_atom": -2.427, "energy_above_hull_meV_per_atom": 0, "band_gap_eV": 0.38, "gap_is_direct": true, "least_direct_gap_eV": 0.38, "density_g_per_cm3": 4.1, "volume_Å3_per_atom": 12.63, "magnetic_order": "ferromagnetic", "kind_of_order_is_decided_in_this_method": true, "net_moment_μB_per_formula_unit": 3.0, "formation_energy_with_spin_orbit_eV_per_atom": -2.418, "band_gap_with_spin_orbit_eV": 0.38, "dimensions_of_bonding": 3, "is_polar": false, "nearest_neighbours_Å": {"P–O": 1.49, "V–O": 1.88, "Tl–O": 2.64}, "neighbours": {"Tl": "8 O at 2.64 to 3.14 Å [2 more O at 3.41 Å]", "V1": "6 O (2 at 1.97, 2 at 2.00 and 2 at 2.06 Å) [VO₆ octahedron, angles 87 to 93°]", "V2": "6 O (2 at 1.88, 2 at 1.92 and 2 at 1.97 Å) [VO₆ octahedron]", "P1 and P2": "4 O at 1.49 to 1.62 Å", "O1, O3 and O7": "1 P at 1.49 to 1.55 Å, 1 V at 1.97 to 2.06 Å (P–O–V 129 to 155°) and 1 Tl at 2.80 to 3.14 Å", "O2": "1 P at 1.55 Å, 1 V at 1.88 Å (P–O–V 136°) and 1 Tl at 2.64 Å", "O4": "2 P at 1.59 and 1.62 Å (130° apart)", "O5 and O6": "1 P at 1.50 to 1.52 Å and 1 V at 1.92 to 1.97 Å (P–O–V 141 to 146°)"}, "shortest_distances_of_other_pairs_Å": {"Tl–P": 3.4, "Tl–V": 3.79}, "lowest_mixture_of_other_formulas": [{"formula": "TlVP2O7", "space_group": "P2_1/c", "share_of_atoms": 0.524, "formation_energy_eV_per_atom": -2.396, "structure_is_by_analogy": true}, {"formula": "VP2O7", "space_group": "P-1", "share_of_atoms": 0.476, "formation_energy_eV_per_atom": -2.462, "structure_is_from": "Alexandria"}], "energy_above_that_mixture_meV_per_atom": 0}, "notes_on_the_results": {"notes": ["Through its 8 O, Tl shares edges with 4 V and 2 P, and corners with 4 P. Through its 6 O, each V shares edges with 2 Tl, and corners with 6 P. Through its 4 O, P1 shares an edge with 1 Tl, and corners with 3 V and 1 P (P–O–P 130°). Through its 4 O, P2 shares corners with 2 Tl, 3 V and 1 P (P–O–P 130°).", "Occupations of the d shells' natural orbitals, out of 1 for each spin, with U = 1 eV on V: V1, majority 0.99, 0.98, 0.25, 0.18, 0.14 and minority 0.20, 0.17, 0.10, 0.06 × 2; V2, majority 0.99, 0.32, 0.31, 0.24, 0.22 and minority 0.28, 0.27, 0.17, 0.16, 0.10.", "The electrons with a U may settle in several states, and this is the lowest that a search found in this cell.", "The band gap is direct, at the zone-boundary point k = (0, 0.5, 0). Both edges of the gap belong to the majority spin. The conduction bands are as low at the zone-boundary point k = (0, 0.5, −0.5), to within 0.01 eV. Here k is in the reciprocal axes of the conventional cell.", "Spin–orbit coupling changes the gap by at most a third, and on average narrows the direct gaps by under a third of the least one, so the bands are taken not to be inverted by it."]}, "run_times": {"relaxation_and_ground_state": ["The learned potential PET-OMat, first guess at the structure, which DFT may not use (21 atoms): 14 s on 4 vCPUs (AMD EPYC).", "r²SCAN+U single point, 23 runs: from 4 s (21 atoms, 72 k-points, light settings) to 68 s (42 atoms, 40 k-points, spin-polarised, light settings) on 16 vCPUs, summing to 11 min.", "r²SCAN+U single point, 2 runs (21 atoms, 24 k-points, spin-polarised, light settings): 25 to 26 s each on 4 vCPUs (Intel Xeon).", "r²SCAN+U search for the lowest filling of the orbitals, 2 runs (21 atoms, 12 k-points, spin-polarised, light settings): 24 s to 2.7 min each on 4 vCPUs (Intel Xeon).", "r²SCAN+U relaxation, 7 runs (spin-polarised): from 40 s (21 atoms, 176 k-points, 2 steps) to 5.7 min (42 atoms, 88 k-points, 3 steps) on 16 vCPUs (Intel Xeon), summing to 12 min.", "r²SCAN+U single point with band energies, 3 runs (21 atoms, spin-polarised): from 16 s (48 k-points, bands at 16 k-points) to 74 s (176 k-points, bands at 250 k-points) on 16 vCPUs (Intel Xeon), summing to 1.9 min.", "r²SCAN+U+SOC single point with band energies, 2 runs (21 atoms, 48 k-points): 42 s (bands at 16 k-points) and 64 s (with a search for the band edges over many further k-points) on 16 vCPUs (Intel Xeon).", "Together these used 7.5 vCPU-hours."]}}